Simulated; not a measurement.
{"formula": "C7H7ClN2O3", "space_group": "C2/c", "property": "spin–orbit splittings at the band edges", "method": {"name": "r²SCAN with spin–orbit coupling", "program": "dft", "known_error": "In our tests on 11 semiconductors with no atom heavier than tellurium, r²SCAN's split-off energies were typically 5% under the measured ones (in Carrier and Wei, arXiv:cond-mat/0403409), while its gaps are usually too narrow, and its spin splittings have had only one test against measurement (Sakano et al., arXiv:1205.3005)."}, "notes": ["The bands, and so the gap, were made self-consistent with spin–orbit coupling, with no atom moved.", "The crystal has an inversion, which with time reversal keeps every level twofold, so no band's spins are split.", "Coordinates of k are in the reciprocal axes of the conventional cell.", "The remaining notes are on the crystal's structure and ground state.", "In a crystal of molecules, the gap in r²SCAN+rVV10 was typically 35 to 45% narrower than by G₀W₀ in our tests."], "structure": {"cell": {"a": 25.11, "b": 4.912, "c": 14.545, "beta": 110.14}, "sites": [["C", "8f", 0.0708, 0.0586, 0.062], ["C", "8f", 0.0736, 0.2709, 0.9056], ["C", "8f", 0.0914, 0.1309, 0.6374], ["C", "8f", 0.091, 0.064, 0.9847], ["C", "8f", 0.1329, 0.3176, 0.6369], ["C", "8f", 0.1323, 0.1301, 0.486], ["C", "8f", 0.154, 0.3213, 0.5605], ["H", "8f", 0.0194, 0.4504, 0.3487], ["H", "8f", 0.0391, 0.2063, 0.0637], ["H", "8f", 0.0747, 0.1308, 0.6968], ["H", "8f", 0.1494, 0.4632, 0.6957], ["H", "8f", 0.1857, 0.4666, 0.5562], ["H", "8f", 0.2434, 0.0314, 0.2345], ["H", "8f", 0.2441, 0.1992, 0.144], ["O", "8f", 0.0289, 0.4126, 0.9043], ["O", "8f", 0.1008, 0.3056, 0.8515], ["O", "8f", 0.2345, 0.211, 0.2034], ["N", "8f", 0.1517, 0.1509, 0.4087], ["N", "8f", 0.17, 0.2058, 0.3522], ["Cl", "4c", 0.25, 0.25, 0], ["Cl", "4e", 0, 0.1721, 0.25]], "relaxed_in": "r²SCAN+rVV10", "starting_structure": "a measured one from the Crystallography Open Database"}, "values": {"r²SCAN_gap_without_the_coupling_eV": 2.11, "r²SCAN_gap_with_the_coupling_eV": 2.1, "valence_top_at": "zone-boundary point k = (1, 0, 0)", "conduction_bottom_at": "near k = (0.14, 0.47, 0)", "valence_spin_splitting_meV": 0, "valence_spin_splitting_coefficient_α_eV_Å": 0, "conduction_spin_splitting_meV": 0, "conduction_spin_splitting_coefficient_α_eV_Å": 0}, "ground_state": {"method": "r²SCAN+rVV10", "program": "dft", "energy_above_hull_meV_per_atom": 307, "magnetic_order": "none"}, "notes_on_the_results": {"notes": ["Without the coupling, the valence edge at the zone-boundary point k = (1, 0, 0) has three levels within 47 meV. With it, the second pair of levels there lies 27 meV lower than the first, and the third 78 meV lower. The closest fit to one threefold level has a split-off energy of 56 meV. That doesn't count as a value, since without the coupling another level lies only 9.9 meV beyond them, and may be among those pairs.", "Without the coupling, the conduction edge isn't a threefold level that lies clear of the other bands, so it gets no split-off energy.", "The remaining notes are on the crystal's structure and ground state.", "Its volume ends 7% smaller than in the measured structure from which it began. The calculation leaves out thermal and zero-point expansion."]}, "run_times": {"this_property": ["r²SCAN single point, 2 runs (80 atoms): 11 s (15 k-points) and 24 s (60 k-points) on 16 vCPUs (Intel Xeon).", "r²SCAN single point with band energies, 2 runs (80 atoms, 15 k-points): 37 s (bands at 53 k-points) and 43 s (bands at 59 k-points) on 16 vCPUs (Intel Xeon).", "r²SCAN+SOC single point with band energies (80 atoms, 15 k-points, with a search for the band edges over many further k-points): 95 s on 16 vCPUs (Intel Xeon).", "Together these used 56 vCPU-minutes."]}}